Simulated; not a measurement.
{"formula": "ScNb2Mn9", "space_group": "C2/m", "property": "relaxed structure and formation energy", "method": {"name": "r²SCAN", "program": "dft", "known_error": "On magnetic metals in our tests, it missed measured formation enthalpies by 0.08 eV per atom and volumes by 2% on average. Its competing phases and elements may have used any of our builds. Put on one zero, their energies agreed within 0.13 meV per atom in nine of ten, but about one magnetic run in fifty ended in another state."}, "notes": ["A learned potential took the relaxation's first steps, and DFT finished it. No distortion of lower symmetry was looked for, except any that an order of spins or orbitals brings, so the crystal may be unstable against one.", "In our tests the cohesive energies of 22 transition metals missed by 0.4 eV per atom on average, and a compound carries its elements' errors in proportion.", "The states at the Fermi level are averaged over about 0.1 eV.", "A label such as Mn1 counts that element's sites, in the structure's order.", "The formation energy is relative to hcp Sc (ferromagnetic in r²SCAN, unlike the real metal; the moments lower that metal by about 40 meV per Sc atom), bcc Nb and antiferromagnetic δ-Mn (lower in r²SCAN than its usual form).", "Our list of phases has no other structure of this formula, so none was compared.", "r²SCAN can give a metal moments that are too large, or that the real one lacks, and can choose the wrong order.", "r²SCAN's large moments on Mn made several metals' volumes over 5% too large in our tests."], "structure": {"cell": {"a": 8.708, "b": 5.111, "c": 8.675, "beta": 110.2}, "sites": [["Sc", "2a", 0, 0, 0], ["Nb", "4i", 0.1295, 0, 0.4255], ["Mn", "2d", 0, 0.5, 0.5], ["Mn", "4i", 0.3367, 0, 0.0111], ["Mn", "4i", 0.407, 0, 0.733], ["Mn", "8j", 0.1729, 0.2476, 0.7446]], "relaxed_in": "r²SCAN", "before_relaxation": {"source": "a calculated one from the Alexandria database", "space_group": "R-3m", "cell": {"a": 4.785, "c": 23.721}, "sites": [["Sc", "3a", 0, 0, 0], ["Nb", "6c", 0, 0, 0.1406], ["Mn", "3b", 0, 0, 0.5], ["Mn", "6c", 0, 0, 0.3372], ["Mn", "18h", 0.1614, 0.8386, 0.2494]]}}, "values": {"formation_energy_eV_per_atom": 0.0, "energy_above_hull_meV_per_atom": 69, "cohesive_energy_eV_per_atom": 3.83, "band_gap_eV": 0.0, "states_at_fermi_level_per_eV_per_atom": 0.63, "unenhanced_sommerfeld_coefficient_mJ_per_K2_per_mol_of_atoms": 1.48, "density_g_per_cm3": 6.65, "volume_Å3_per_atom": 15.1, "magnetic_order": "antiferromagnetic", "kind_of_order_is_decided_in_this_method": true, "net_moment_μB_per_formula_unit": 0.0, "dimensions_of_bonding": 3, "is_polar": false, "nearest_neighbours_Å": {"Mn–Mn": 2.42, "Nb–Mn": 2.83, "Sc–Mn": 2.9}, "neighbours": {"Sc": "18 Mn at 2.90 to 3.36 Å and 2 Nb at 3.47 Å", "Nb": "12 Mn at 2.83 to 3.06 Å, 3 Nb (1 at 2.96 and 2 at 3.28 Å) and 1 Sc at 3.47 Å", "Mn1": "6 Mn (2 at 2.42 and 4 at 2.50 Å) and 6 Nb (4 at 2.95 and 2 at 3.06 Å) [icosahedron]", "Mn2": "9 Mn at 2.51 to 2.94 Å and 3 Sc (1 at 2.90 and 2 at 2.94 Å)", "Mn3": "7 Mn at 2.42 to 2.69 Å, 3 Nb (2 at 2.87 and 1 at 2.92 Å) and 2 Sc at 3.36 Å [icosahedron]", "Mn4": "7 Mn at 2.43 to 2.62 Å, 3 Nb (1 at 2.83, 1 at 2.93 and 1 at 2.95 Å) and 2 Sc at 3.21 and 3.33 Å [icosahedron]"}, "lowest_mixture_of_other_formulas": [{"formula": "NbMn2", "space_group": "P6_3/mmc", "share_of_atoms": 0.5, "formation_energy_eV_per_atom": -0.055, "structure_is_from": "the Materials Project"}, {"formula": "Sc6Mn23", "space_group": "Fm-3m", "share_of_atoms": 0.403, "formation_energy_eV_per_atom": -0.104, "structure_is_by_analogy": true}, {"formula": "Mn", "share_of_atoms": 0.097}], "energy_above_that_mixture_meV_per_atom": 69}, "notes_on_the_results": {"notes": ["The hull is built from a list of measured and predicted phases of these elements, in the same method. Most of those were relaxed by a learned potential and then loosely by DFT, which in a few left the potential's cell as it was. Where a further search of such a phase's structure and magnetic order ended lower and lowers the hull, that result counts.", "The crystal's relaxation began in space group R-3m with 12 atoms in the primitive cell, and didn't keep that symmetry."]}, "run_times": {"relaxation_and_ground_state": ["The learned potential PET-OMat, first guess at the structure, which DFT may not use (12 atoms): 13 s on 4 vCPUs (AMD EPYC).", "r²SCAN single point, 20 runs (12 atoms): from 10 s (256 k-points, light settings) to 41 s (256 k-points, spin-polarised, light settings) on 4 vCPUs (AMD EPYC), summing to 9.0 min.", "r²SCAN single point, 54 runs (spin-polarised): from 11 s (12 atoms, 256 k-points, light settings) to 2.1 min (24 atoms, 392 k-points) on 16 vCPUs (AMD EPYC), summing to 24 min.", "r²SCAN relaxation (12 atoms, 256 k-points, spin-polarised, 7 steps): 2.2 min on 16 vCPUs (AMD EPYC).", "r²SCAN single point, 3 runs (12 atoms, spin-polarised): from 49 s (256 k-points, light settings) to 4.5 min (49 k-points) on 4 vCPUs (AMD EPYC), summing to 6.2 min.", "r²SCAN relaxation, 13 runs (spin-polarised): from 12 s (12 atoms, 242 k-points, 3 steps) to 1.7 min (24 atoms, 128 k-points, 8 steps) on 16 vCPUs (AMD EPYC), summing to 10 min.", "r²SCAN single point with band energies (24 atoms, 270 k-points, bands at 180 k-points, spin-polarised): 2.2 min on 16 vCPUs (AMD EPYC).", "Together these used 11 vCPU-hours."]}}